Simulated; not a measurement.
{"formula": "LiI", "space_group": "Fm-3m", "property": "the elastic constants, and the bulk, shear and Young's moduli", "method": {"name": "small strains, starting from the crystal as relaxed in PBEsol", "program": "our DFT code", "run_in": "PBEsol", "as_run": ["Our DFT code strained the relaxed crystal, in PBEsol."], "in_general": "The cell is strained slightly along each independent direction, its atoms are relaxed, and the elastic constants are read from the stresses, in the ground state's own method and magnetic order. The moduli are Hill's means for a dense polycrystal at 0 K. They say how a perfect crystal gives at first, and nothing of when it yields or breaks. Our DFT code, VASP or ABINIT gives the forces and stresses, and our own scripts fit the constants to them. Outside our DFT code they also relax the atoms, and they correct VASP's stress for its cutoff."}, "notes": ["Our DFT code strained the relaxed crystal, in PBEsol."], "values": {"bulk_modulus_in_GPa": 23, "shear_modulus_in_GPa": 15, "Young's_modulus_in_GPa": 37}, "structure": {"cell": {"a": 5.903}, "sites": [["Li", "4a", 0, 0, 0], ["I", "4b", 0.5, 0.5, 0.5]], "relaxed_in": "PBEsol", "starting_structure": "a measured one from the Crystallography Open Database"}, "notes_on_the_results": {"notes": ["Elastic constants in GPa (atoms relaxed under strains of about 1%): C₁₁ = 42.3, C₁₂ = 12.7, C₄₄ = 15.0.", "A polycrystal, by Hill's mean: bulk modulus 22.6 GPa, shear modulus 14.9 GPa, Young's modulus 36.7 GPa, Poisson's ratio 0.23."]}, "run_times": {"this_calculation": ["Our DFT code, PBEsol relaxation in a fixed cell for the elastic constants, 2 runs (2 atoms, 7×7×7 k-mesh, 1 step): 1 to 4 s each on 4 vCPUs (Intel Xeon)."]}}